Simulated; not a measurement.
{"formula": "CsAgBr2", "space_group": "Cmcm", "property": "Seebeck coefficient against doping and temperature", "of": {"carriers": "electrons"}, "method": {"name": "Boltzmann equation at a constant relaxation time, on r²SCAN's bands with spin–orbit coupling and without rVV10", "program": "The DFT code and BoltzTraP2 26.3.1", "known_error": "In our only tests with gaps over 1 eV in r²SCAN, on three oxides and TiCoSb, whose gaps reach 2.2 eV, it fell short of all 14 measured coefficients, typically by a third. Our checks add no k-points between the lines that a note describes, so a value can occasionally be off by several times what they show, above all where many bands cross near an edge, as in a supercell."}, "notes": ["Each mass is that of one parabolic band with as many electrons and the same conductivity or Seebeck coefficient.", "The values without an axis are for grains of all orientations side by side.", "While one sign of carrier conducts, the coefficient depends on how the relaxation time changes with energy, and not on its length. The second set of values has scattering in proportion to the density of states, which in doped crystals missed measurements by more, nearly always falling short, and sometimes had the wrong sign.", "The highest power factor is sought among the dopings of 10¹⁷ to 10²¹ per cm³ that give the coefficient the carriers' own sign, and leave the Fermi level within 0.5 eV of the gap.", "Doping only moves the Fermi level in the static crystal's bands, which is crude at 10²¹ per cm³. Phonon drag and polarons are left out, and whether the crystal can be so doped or so heated isn't calculated.", "The remaining notes are on the crystal's structure and ground state.", "r²SCAN+rVV10 puts Cu's and Ag's filled d levels too high, so such a compound's gap is typically 1 to 2 eV too narrow, and can close."], "caution": "Some of these results are doubtful; see the notes after them.", "structure": {"cell": {"a": 4.55, "b": 19.897, "c": 5.836}, "sites": [["Cs", "4c", 0, 0.0842, 0.25], ["Ag", "4c", 0, 0.2999, 0.25], ["Br", "4c", 0, 0.4324, 0.25], ["Br", "4c", 0, 0.7239, 0.25]], "relaxed_in": "r²SCAN+rVV10", "starting_structure": "a measured one from the Crystallography Open Database"}, "values": {"net_doping_per_cm3": [1e+18, 1e+19, 1e+20, 1e+21], "seebeck_coefficient_microvolt_per_K": {"300 K": [-354, -169, -48, null], "600 K": [-444, -251, -92, null], "900 K": [-498, -303, -128, null]}, "seebeck_coefficient_with_scattering_by_density_of_states_microvolt_per_K": {"300 K": [-308, -129, -26, null], "600 K": [-394, -203, -54, null], "900 K": [-444, -250, -80, null]}, "seebeck_coefficient_by_axis_microvolt_per_K": {"a": {"300 K": [-354, -169, -49, null], "600 K": [-445, -252, -94, null], "900 K": [-500, -304, -132, null]}, "b": {"300 K": [-352, -167, -45, null], "600 K": [-439, -246, -84, null], "900 K": [-488, -292, -113, null]}, "c": {"300 K": [-355, -170, -51, null], "600 K": [-448, -255, -98, null], "900 K": [-505, -310, -138, null]}}, "conductivity_over_relaxation_time_1e18_per_ohm_m_s": {"300 K": [0.082, 0.8, 7.2, null], "600 K": [0.078, 0.77, 7.0, null], "900 K": [0.074, 0.73, 6.8, null]}, "conductivity_over_relaxation_time_by_axis_1e18_per_ohm_m_s": {"a": {"300 K": [0.087, 0.86, 7.8, null], "600 K": [0.083, 0.83, 7.6, null], "900 K": [0.08, 0.79, 7.4, null]}, "b": {"300 K": [0.079, 0.77, 6.6, null], "600 K": [0.074, 0.72, 6.3, null], "900 K": [0.068, 0.67, 5.8, null]}, "c": {"300 K": [0.079, 0.78, 7.4, null], "600 K": [0.076, 0.76, 7.3, null], "900 K": [0.074, 0.74, 7.1, null]}}, "fermi_level_above_the_conduction_band_bottom_eV": {"300 K": [-0.04, 0.04, 0.22, null], "600 K": [-0.14, -0.01, 0.21, null], "900 K": [-0.26, -0.07, 0.18, null]}, "conductivity_mass_in_electron_masses": {"300 K": [0.35, 0.35, 0.39, null], "600 K": [0.36, 0.37, 0.4, null], "900 K": [0.38, 0.38, 0.42, null]}, "seebeck_mass_in_electron_masses": {"300 K": [0.34, 0.34, 0.35, null], "600 K": [0.34, 0.34, 0.35, null], "900 K": [0.35, 0.35, 0.35, null]}, "highest_power_factor_over_relaxation_time_1e10_W_per_m_K2_s": {"300 K": 2.4, "600 K": 6.4, "900 K": 11}, "doping_at_that_power_factor_per_cm3": {"300 K": 2e+19, "600 K": 5e+19, "900 K": 8e+19}, "seebeck_coefficient_at_that_power_factor_microvolt_per_K": {"300 K": -132, "600 K": -137, "900 K": -143}, "gap_of_these_bands_eV": 2.56}, "ground_state": {"method": "r²SCAN+rVV10", "program": "dft", "energy_above_hull_meV_per_atom": 0, "magnetic_order": "none"}, "notes_on_the_results": {"notes": ["The bands have a gap of 2.56 eV, against a gap of 2.59 eV without spin–orbit coupling.", "Within 0.3 eV of their bottom, the conduction bands have minima at Γ (one valley).", "The sums count the calculated bands' states within 1.2 eV of the band edges, with BoltzTraP2's limit on the Fermi function's argument (fd._FD_XMAX) set to 60. For the second set, our script finds the mean squared velocity at each energy in bins of 0.005 meV, on up to eight randomly shifted k-meshes.", "BoltzTraP2 interpolated the bands from 510 k-points that symmetry leaves distinct, and misses further points near the edges by about 1 meV. The crystal's lattice planes lie up to 9.9 Å apart, so each k-point near a band edge was put on a line of 12 across the zone, at right angles to those planes. As a check, the sums were repeated with lines of half as many, and with a Fourier series that is smoother from one line to the next, each time with other random shifts. That changes the given tables of Seebeck coefficients and conductivities by 1% or less, with a coefficient's size taken as at least 86 μV/K and at most 500.", "A null Seebeck coefficient at one doping is where the Fermi level would lie over 0.5 eV beyond the gap, which wasn't calculated."]}, "run_times": {"this_property": ["r²SCAN single point, 2 runs (8 atoms): 8 s (36 k-points) and 9 s (189 k-points) on 4 vCPUs (AMD EPYC).", "r²SCAN single point with band energies, 2 runs (8 atoms, 36 k-points): 9 s (bands at 11 k-points) and 15 s (bands at 73 k-points) on 4 vCPUs (AMD EPYC).", "r²SCAN+SOC single point with band energies, 3 runs (8 atoms, 36 k-points): from 10 s (bands at 40 k-points) to 30 s (bands at 140 k-points) on 16 vCPUs, summing to 60 s.", "r²SCAN+SOC single point with band energies (8 atoms, 36 k-points, bands at 234 k-points): 68 s on 16 vCPUs (Intel Xeon).", "BoltzTraP2, band interpolation and Boltzmann transport, 3 runs (8 atoms, 8 bands): from 10 s to 15 s (both of those: 510 irreducible k-points) on 4 vCPUs (AMD EPYC), summing to 37 s.", "BoltzTraP2, band interpolation and search for valleys (8 atoms, 8 bands, 282 irreducible k-points): 3 s on 4 vCPUs (AMD EPYC).", "Together these used 40 vCPU-minutes."]}}